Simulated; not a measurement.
{"formula": "HgCd7Te8", "space_group": "F-43m", "property": "barrier to an ion's migration", "of": {"ion": "Cd", "charge": 2, "mechanism": "interstitial", "path": "the easiest"}, "method": {"name": "r²SCAN+rVV10 in a supercell, on paths from nudged elastic bands in the learned potential PET-MAD", "program": "The DFT code, with UPET 0.3.1 and ASE 3.30 for the paths", "known_error": "For insulators' own interstitials we have compared only four barriers with measurements, and plain r²SCAN was 0.2 to 0.4 eV too low for F in three fluorites, and 0.06 for Ag in AgBr."}, "notes": ["The barrier is the least energy, above the lowest form of one isolated interstitial, at which the hops that were found join into an endless path. The energy to make the interstitial, its binding to other defects, and zero-point motion are left out.", "The supercell has 64 atoms and repeats every 13.0 Å, with the crystal's lattice held. The interstitial is made by adding Cd²⁺, against a uniform background charge, so no polaron goes with it.", "The potential's own values, the hops' lengths and the size corrections come from structures that the learned potential PET-MAD relaxed and DFT didn't. The potential was trained on r²SCAN, and has no notion of charge.", "Each energy has its own size correction, for the strain between the defect and its periodic copies, which the potential finds in a cell of 256 atoms.", "The search follows a limited number of forms and hops, and can miss a lower path.", "Fixed settings of the search for hops, unless a run says otherwise: BFGS relaxes the defect's forms to 0.015 eV/Å or for 150 steps, whichever comes first. A band starts with 5 to 9 images between its ends, and has springs of 1 eV/Å² and the improved tangent. FIRE moves it to 0.3 eV/Å or for 25 steps, and then, with its top image climbing and looser limits for the others, to 0.04 eV/Å or for 80 steps. A band that passes a resting place is split there. A top image that hasn't settled is then moved on its own, by BFGS. A hop is given up if its ends relax to other places, if over 0.12 eV/Å is left on its top image, or if an atom jumps over 2.2 Å between images. In a larger cell BFGS relaxes each form and saddle to 0.01 eV/Å or for 110 steps, with a saddle kept from moving along its band. Any band still running 120 minutes into the search is stopped, and so is any relaxation at 180 minutes.", "Fixed settings of DFT's correction of a hop: it takes up to 10 quasi-Newton steps, which start from the potential's force constants and move no atom over 0.2 Å. They end once the next is predicted to change the energy by under 0.02 eV, or 0.06 after the last that is allowed, and that change is added. A saddle whose first forces reach 0.15 eV/Å (rms) is also tested by a step off it, if any step is left.", "The values leave out spin–orbit coupling.", "The remaining notes are on the crystal's structure and ground state.", "Without spin–orbit coupling, a narrow gap in r²SCAN+rVV10 of a compound of Sb, Te, Hg or Tl can be too wide as well as too narrow.", "With spin–orbit coupling a gap in r²SCAN+rVV10 is usually too narrow, so it needn't be nearer the real one than the gap without."], "caution": "The crystal's structure or ground state is in some doubt; see the notes after the results.", "structure": {"cell": {"a": 13.037}, "sites": [["Hg", "4a", 0, 0, 0], ["Cd", "4b", 0.5, 0.5, 0.5], ["Cd", "24g", 0.0003, 0.25, 0.25], ["Te", "16e", 0.375, 0.375, 0.375], ["Te", "16e", 0.8747, 0.8747, 0.8747]], "relaxed_in": "r²SCAN+rVV10", "starting_structure": "an ordered model of a disordered alloy, made by putting other elements into a structure from the Materials Project or the Crystallography Open Database and relaxing it with the learned potential PET-OMat"}, "values": {"barrier_eV": 0.72, "path_crosses_the_crystal": "in all three directions", "hops_calculated_in_DFT": [{"between": "form B and form D", "length_Å": 2.76, "direction": "along ⟨111⟩", "saddle_above_the_lowest_form_eV": 0.64}, {"between": "form C and form D", "length_Å": 2.87, "direction": "along ⟨111⟩", "saddle_above_the_lowest_form_eV": 0.72}], "energy_above_the_lowest_form_eV": {"form A": 0.0, "form D": 0.64}, "neighbours_of_the_moving_ion": {"at_the_limiting_saddle": "3 Te at 2.82 Å and 1 Hg at 3.80 Å", "nearest_other_atom_there": "Cd at 3.03 Å", "nearest_Te_there_had_they_not_moved": "2.79 Å"}, "size_correction_in_the_barrier_eV": 0.04, "by_the_learned_potential_alone": {"barrier_eV": 0.79, "energies_along_the_limiting_hop_without_size_correction_eV": [0.27, 0.36, 0.56, 0.7, 0.75, 0.63, 0.55], "limiting_hop_bows_by_Å": 0.0}}, "ground_state": {"method": "r²SCAN+rVV10", "program": "dft", "energy_above_hull_meV_per_atom": 2, "magnetic_order": "none"}, "notes_on_the_results": {"notes": ["As the potential relaxes it, without DFT, the interstitial can rest in several forms. Form A is at (0.25, 0.25, 0.75), with 4 Te at 2.89 Å and 6 Cd at 3.35 to 3.38 Å. Form B, which is 0.26 eV higher, is at (0.25, 0.00, 0.00), with 4 Te at 2.85 to 2.88 Å and 1 Hg at 3.47 Å. Form C, which is 0.28 eV higher, is at (0.25, 0.75, 0.75), with 4 Te at 2.86 Å and 6 Cd at 3.41 Å. Form D, which is 0.63 eV higher, is at (0.12, 0.62, 0.62), with 1 Hg at 2.95 Å and 6 Te at 3.23 Å.", "On the potential's interstitial and saddle, r²SCAN+rVV10 found forces of 0.05 eV/Å (rms). Relaxing them in r²SCAN+rVV10 moved atoms by up to 0.11 Å. That took 1 step for the interstitial and 1 step for the saddle.", "In the supercell the potential has 0.75 eV for the saddle that limits its own easiest path, and on the same structures, with no atom moved, a second potential, PET-OMat, has 0.65 eV.", "The remaining notes are on the crystal's structure and ground state.", "The ground state's band edges weren't searched for again with spin–orbit coupling, so its gap with that may be too wide."]}, "run_times": {"this_property": ["The learned potential PET-MAD, relaxations and nudged elastic bands for an interstitial's hops (65 atoms, at least 3 paths, minima and saddles relaxed again with 257 atoms): 3.1 min on 16 vCPUs (AMD EPYC).", "The learned potential PET-MAD, finite-difference Hessian to precondition DFT's steps, 4 runs (65 atoms): 40 to 44 s each on 4 vCPUs (AMD EPYC), summing to 2.8 min.", "r²SCAN+rVV10 single point, 8 runs (65 atoms, 4 k-points, charged cell): 19 to 36 s each on 16 vCPUs (AMD EPYC), summing to 3.5 min.", "Together these used 2.0 vCPU-hours."]}}